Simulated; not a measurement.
{"formula": "SrAg3Sn", "space_group": "Cm", "property": "electric field gradients and quadrupole couplings", "method": {"name": "r²SCAN", "program": "dft", "known_error": "In our tests on 74 crystals, 83 quadrupole couplings of various elements lay typically 10% from the measured ones, and within 25% four times in five, though small ones can be far off."}, "notes": ["The gradients are for atoms at rest. Vzz is the tensor's principal value of largest size. A coupling is the size of eQVzz/h, for the isotope's tabulated quadrupole moment Q (Stone, IAEA, INDC(NDS)-0833, 2021). A site's number counts its element's sites in the structure's order.", "Spin–orbit coupling is left out, which can move the gradients at and beside Sn. In our tests it moved some heavy elements' by next to nothing, and Bi's in Bi₂Se₃ by over half."], "caution": "Some of these results are doubtful; see the notes after them.", "structure": {"cell": {"a": 7.208, "b": 6.876, "c": 6.126, "beta": 125.65}, "sites": [["Sr", "2a", 0, 0, 0], ["Ag", "2a", 0.3333, 0, 0.7328], ["Ag", "4b", 0.4954, 0.2147, 0.4919], ["Sn", "2a", 0.6689, 0, 0.2699]], "relaxed_in": "r²SCAN", "starting_structure": "a calculated one from the Alexandria database"}, "values": {"sites": {"Sr": {"Vzz_1e21_V_per_m2": -2.59, "asymmetry": 0.13, "Vzz_axis": "along its bonds to Ag and Sn", "isotope": "87Sr", "quadrupole_coupling_size_MHz": 19.1, "highest_NQR_line_MHz": 3.18}, "Ag1": {"Vzz_1e21_V_per_m2": -2.96, "asymmetry": 0.63}, "Ag2": {"Vzz_1e21_V_per_m2": 9.47, "asymmetry": 0.77}, "Sn": {"Vzz_1e21_V_per_m2": 6.96, "asymmetry": 0.43}}}, "ground_state": {"method": "r²SCAN", "program": "dft", "energy_above_hull_meV_per_atom": 97, "magnetic_order": "none"}, "notes_on_the_results": {"notes": ["At Ag1, Ag2 and Sn, a coarser mesh of k-points may change the gradient by up to a quarter, or by 0.04 × 10²¹ V/m² where it is small."]}, "run_times": {"this_property": ["r²SCAN single point with electric field gradients, 2 runs (5 atoms): 19 s (1,600 k-points) and 25 s (3,120 k-points) on 16 vCPUs (AMD EPYC)."]}}